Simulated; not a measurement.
{"material": "amorphous Si₀.₇Hf₀.₃O₁.₇₁N₀.₁₉ on AlGaAs₂", "family": "amorphous insulators on silicon, germanium and other cubic channels", "design": {"channel": "AlGaAs2", "host": "Si", "guest": "Hf", "share": 0.3, "nitrogen": 0.1}, "what": "one cell of amorphous Si₀.₇Hf₀.₃O₁.₇₁N₀.₁₉", "formula": "Hf12N8O68Si28", "method": "Quenched from the melt with the learned potential PET-MAD, which also gave the vibrations, and relaxed with its cell in r²SCAN (our DFT code). The gap with vibrations is from one snapshot, so its difference from the gap at rest is noisy. A gap is at Γ. It passes over one filled level for every 20 anions, and up to as many empty ones that are spread over fewer than ten atoms. The optical permittivity is from r²SCAN in VASP.", "check_against_measurements": {"summary": "This method failed its check, against internal photoemission from one group on 12 channels and photoemission from seven groups on silicon. Between channels, a change in the insulator's conduction edge over the channel's valence edge was 0.68 eV off (root mean square), where 0.5 was allowed and predicting no change gives 0.70. A change of insulator was 0.69 eV off for electrons, against 0.64, and 0.87 for holes, against 0.92. Without silica, both were about twice as far off as predicting no change. Against internal photoemission, the conduction edges of insulators other than silica lay 0.5 eV too low on silicon, on average, and 0.5 eV too high on germanium. Barriers for holes were 0.7 eV too high on average, and Al₂O₃'s and HfO₂'s on silicon 0.9 to 2.3 eV too high. Nine of the alloy channels weren't compared, SiGe among them. The channel's gap, which the barrier for electrons subtracts, is unchecked, as are the density, the permittivity and the bonds.", "properties": {}}, "caveats": ["By our own rule, a cell is partly crystallised if its cations' strongest Bragg peak is over half a perfect crystal's. Glassy ones have 0.15 to 0.4 of it, and some lie between.", "The hybrid's gaps of these glasses can miss those of real films by about 2 eV either way. Silica's is 9.9 eV against a measured 8.9 (Afanas'ev and Stesmans, 2000)."], "quench_ps": 13.8, "partly_crystallised": false, "density_g_cm3": 3.732, "optical_permittivity_zz": 2.528, "gap_ev": {"r2scan": 5.26, "hse06": 6.28, "dielectric_dependent_pbe0": 8.404, "dielectric_dependent_pbe0_with_vibrations": 8.169}, "cations": {"Hf": {"anions_around": 5.583, "median_bond_angstrom": 2.078}, "Si": {"anions_around": 4.0, "median_bond_angstrom": 1.63}}, "largest_force_left_ev_angstrom": 0.04, "structure_from_learned_potential": {"lattice_angstrom": [[12.253, 0.0, 0.0], [0.0, 12.253, 0.0], [0.0, 0.0, 12.253]], "sites_fractional": [["O", 0.1821, 0.1905, 0.319], ["N", 0.2868, 0.2222, 0.0301], ["O", 0.822, 0.6769, 0.5371], ["O", 0.1221, 0.3964, 0.3768], ["Hf", 0.3331, 0.5244, 0.6471], ["O", 0.7419, 0.4865, 0.6368], ["O", 0.122, 0.0556, 0.8018], ["Si", 0.8909, 0.0823, 0.4535], ["Si", 0.9324, 0.2222, 0.0115], ["Si", 0.4281, 0.9593, 0.4813], ["O", 0.115, 0.9063, 0.6483], ["Hf", 0.7837, 0.0733, 0.9857], ["Si", 0.1676, 0.8103, 0.2114], ["O", 0.4217, 0.9566, 0.6122], ["Hf", 0.9956, 0.6832, 0.3877], ["O", 0.9361, 0.8324, 0.2619], ["Hf", 0.9005, 0.8412, 0.8445], ["Si", 0.9157, 0.4249, 0.8894], ["Si", 0.2446, 0.3506, 0.0713], ["Si", 0.9113, 0.318, 0.5165], ["O", 0.0853, 0.8519, 0.8578], ["O", 0.4434, 0.5346, 0.5261], ["O", 0.1821, 0.267, 0.831], ["O", 0.8707, 0.6079, 0.3336], ["Si", 0.1024, 0.4515, 0.4955], ["Si", 0.1582, 0.8512, 0.9782], ["O", 0.5039, 0.451, 0.2626], ["N", 0.8713, 0.7446, 0.9834], ["O", 0.6868, 0.7678, 0.1778], ["O", 0.4821, 0.11, 0.015], ["O", 0.3607, 0.6843, 0.6799], ["Hf", 0.1653, 0.1295, 0.9428], ["O", 0.6387, 0.3236, 0.698], ["O", 0.0458, 0.5694, 0.4838], ["O", 0.8585, 0.5324, 0.9384], ["N", 0.091, 0.8176, 0.0934], ["Si", 0.4843, 0.682, 0.7287], ["Si", 0.6781, 0.9514, 0.4615], ["N", 0.0039, 0.8419, 0.4636], ["O", 0.3884, 0.8428, 0.4304], ["O", 0.6226, 0.4697, 0.4648], ["O", 0.8259, 0.3746, 0.8096], ["O", 0.0281, 0.3631, 0.561], ["O", 0.1944, 0.9777, 0.995], ["O", 0.953, 0.0324, 0.3463], ["Si", 0.385, 0.0109, 0.7261], ["O", 0.6753, 0.6644, 0.9097], ["O", 0.3513, 0.4191, 0.1123], ["O", 0.9205, 0.2078, 0.4462], ["O", 0.3429, 0.0459, 0.4295], ["N", 0.3494, 0.0491, 0.1712], ["O", 0.3537, 0.6401, 0.3522], ["Si", 0.1573, 0.3977, 0.8528], ["Si", 0.3997, 0.9237, 0.135], ["O", 0.26, 0.4433, 0.7809], ["O", 0.1284, 0.9273, 0.2879], ["Si", 0.195, 0.3219, 0.2997], ["N", 0.3137, 0.8321, 0.2155], ["O", 0.1818, 0.421, 0.9797], ["O", 0.4878, 0.0295, 0.8086], ["O", 0.4972, 0.5475, 0.7409], ["Hf", 0.5035, 0.5616, 0.3774], ["Si", 0.3931, 0.162, 0.0977], ["O", 0.9374, 0.352, 0.9963], ["Hf", 0.912, 0.8484, 0.0978], ["O", 0.5967, 0.7103, 0.662], ["O", 0.3241, 0.3506, 0.3159], ["O", 0.26, 0.7709, 0.942], ["N", 0.4866, 0.77, 0.8415], ["O", 0.6173, 0.8605, 0.9915], ["O", 0.7622, 0.0523, 0.4423], ["O", 0.2137, 0.4731, 0.5589], ["O", 0.9482, 0.0285, 0.5609], ["O", 0.8489, 0.6856, 0.7841], ["Si", 0.8085, 0.6475, 0.9071], ["Si", 0.7638, 0.3656, 0.6946], ["Si", 0.1602, 0.9358, 0.7692], ["Si", 0.6448, 0.8794, 0.117], ["O", 0.6922, 0.8581, 0.3665], ["O", 0.5118, 0.7429, 0.2927], ["Hf", 0.2495, 0.0507, 0.303], ["Si", 0.6227, 0.7865, 0.8842], ["O", 0.7063, 0.8958, 0.5752], ["Hf", 0.5702, 0.4509, 0.6218], ["O", 0.4168, 0.3689, 0.6497], ["Hf", 0.7516, 0.7619, 0.6503], ["O", 0.4711, 0.2407, 0.8501], ["O", 0.404, 0.897, 0.0057], ["O", 0.9073, 0.9538, 0.9666], ["Hf", 0.3466, 0.2782, 0.7609], ["Si", 0.6448, 0.7547, 0.3029], ["O", 0.6589, 0.6379, 0.3613], ["Si", 0.3675, 0.8363, 0.8919], ["O", 0.0524, 0.1771, 0.0406], ["N", 0.3007, 0.9182, 0.7926], ["O", 0.4546, 0.2477, 0.1802], ["O", 0.5305, 0.9203, 0.1725], ["O", 0.0344, 0.4407, 0.8278], ["O", 0.8905, 0.1607, 0.9011], ["O", 0.127, 0.7129, 0.2886], ["Si", 0.001, 0.9117, 0.3456], ["O", 0.6561, 0.1189, 0.9024], ["O", 0.5524, 0.9911, 0.4495], ["O", 0.8389, 0.1774, 0.0955], ["Si", 0.5266, 0.1276, 0.8912], ["Si", 0.382, 0.7635, 0.3238], ["Hf", 0.7759, 0.5444, 0.4542], ["O", 0.8575, 0.4084, 0.4411], ["O", 0.8379, 0.286, 0.6208], ["O", 0.7559, 0.9533, 0.115], ["Si", 0.4136, 0.3687, 0.2184], ["O", 0.1614, 0.3455, 0.1746], ["O", 0.9116, 0.8548, 0.6768], ["O", 0.3286, 0.1288, 0.7052], ["O", 0.7217, 0.8488, 0.8125], ["Si", 0.9959, 0.9065, 0.5856]]}, "structure_after_r2scan": {"lattice_angstrom": [[11.912, -0.017, 0.015], [-0.017, 12.511, -0.059], [0.015, -0.059, 12.325]], "sites_fractional": [["O", 0.1836, 0.1924, 0.32], ["N", 0.286, 0.2184, 0.0377], ["O", 0.8276, 0.6769, 0.5331], ["O", 0.1222, 0.394, 0.3817], ["Hf", 0.3288, 0.5249, 0.6521], ["O", 0.7469, 0.483, 0.6371], ["O", 0.1206, 0.0586, 0.8061], ["Si", 0.8952, 0.0829, 0.4534], ["Si", 0.9289, 0.2272, 0.0211], ["Si", 0.4265, 0.9556, 0.4799], ["O", 0.1183, 0.9131, 0.6491], ["Hf", 0.7856, 0.0725, 0.9918], ["Si", 0.1662, 0.8105, 0.21], ["O", 0.4223, 0.9524, 0.6106], ["Hf", 0.9916, 0.6864, 0.3897], ["O", 0.9313, 0.8329, 0.2635], ["Hf", 0.9002, 0.8419, 0.8434], ["Si", 0.9102, 0.4194, 0.8889], ["Si", 0.2459, 0.3456, 0.0764], ["Si", 0.9063, 0.3158, 0.512], ["O", 0.0844, 0.8582, 0.8572], ["O", 0.4389, 0.5368, 0.5269], ["O", 0.187, 0.2629, 0.8352], ["O", 0.8687, 0.6097, 0.3276], ["Si", 0.0956, 0.4531, 0.496], ["Si", 0.1555, 0.8572, 0.9791], ["O", 0.5098, 0.4494, 0.2662], ["N", 0.8739, 0.7421, 0.9782], ["O", 0.6986, 0.7694, 0.1774], ["O", 0.4849, 0.1104, 0.0144], ["O", 0.3545, 0.6827, 0.6834], ["Hf", 0.1601, 0.1318, 0.9488], ["O", 0.6307, 0.3281, 0.6962], ["O", 0.0345, 0.5664, 0.4785], ["O", 0.855, 0.5308, 0.9258], ["N", 0.0879, 0.8191, 0.0929], ["Si", 0.4822, 0.6839, 0.7289], ["Si", 0.6788, 0.9501, 0.4586], ["N", 0.0037, 0.8456, 0.4645], ["O", 0.3971, 0.8396, 0.4258], ["O", 0.6236, 0.4752, 0.4648], ["O", 0.8232, 0.3639, 0.8076], ["O", 0.0214, 0.3662, 0.5624], ["O", 0.1881, 0.9822, 0.9988], ["O", 0.9606, 0.0323, 0.3481], ["Si", 0.3887, 0.0115, 0.7232], ["O", 0.6749, 0.6655, 0.9023], ["O", 0.3571, 0.412, 0.1155], ["O", 0.9236, 0.2065, 0.4443], ["O", 0.3337, 0.0359, 0.4305], ["N", 0.3514, 0.0482, 0.1742], ["O", 0.3523, 0.6434, 0.3505], ["Si", 0.1599, 0.391, 0.8573], ["Si", 0.3992, 0.9243, 0.1353], ["O", 0.261, 0.4387, 0.7836], ["O", 0.1285, 0.9255, 0.285], ["Si", 0.1961, 0.3213, 0.303], ["N", 0.3146, 0.8306, 0.2122], ["O", 0.1836, 0.4132, 0.9837], ["O", 0.493, 0.0309, 0.8066], ["O", 0.4979, 0.5521, 0.741], ["Hf", 0.5009, 0.5612, 0.3783], ["Si", 0.3962, 0.1597, 0.1016], ["O", 0.9242, 0.3534, 0.9996], ["Hf", 0.9056, 0.8427, 0.0984], ["O", 0.5961, 0.7105, 0.6591], ["O", 0.3287, 0.3497, 0.3192], ["O", 0.2586, 0.7781, 0.9412], ["N", 0.4857, 0.7728, 0.8403], ["O", 0.6237, 0.8551, 0.9936], ["O", 0.7644, 0.0493, 0.4403], ["O", 0.2053, 0.4809, 0.5636], ["O", 0.952, 0.0319, 0.5613], ["O", 0.8536, 0.6888, 0.7792], ["Si", 0.8116, 0.6472, 0.8995], ["Si", 0.761, 0.3628, 0.6923], ["Si", 0.1599, 0.942, 0.771], ["Si", 0.6478, 0.8777, 0.1187], ["O", 0.6908, 0.8576, 0.3641], ["O", 0.514, 0.7395, 0.2787], ["Hf", 0.2445, 0.0524, 0.3021], ["Si", 0.6242, 0.7865, 0.8832], ["O", 0.7068, 0.8928, 0.57], ["Hf", 0.5692, 0.4563, 0.6208], ["O", 0.4146, 0.3729, 0.6478], ["Hf", 0.7545, 0.7636, 0.6454], ["O", 0.4696, 0.2368, 0.849], ["O", 0.4057, 0.9021, 0.0055], ["O", 0.9041, 0.9481, 0.9693], ["Hf", 0.3483, 0.2746, 0.754], ["Si", 0.6484, 0.7529, 0.3008], ["O", 0.6581, 0.6419, 0.3661], ["Si", 0.3682, 0.8425, 0.8916], ["O", 0.0539, 0.1897, 0.0527], ["N", 0.3026, 0.9239, 0.7939], ["O", 0.4607, 0.2443, 0.1839], ["O", 0.5324, 0.9185, 0.1737], ["O", 0.034, 0.4307, 0.8313], ["O", 0.9, 0.1566, 0.9119], ["O", 0.1245, 0.7171, 0.2888], ["Si", 0.9999, 0.9104, 0.3459], ["O", 0.6624, 0.1202, 0.9012], ["O", 0.5518, 0.9942, 0.4478], ["O", 0.8315, 0.18, 0.1005], ["Si", 0.5289, 0.1276, 0.8906], ["Si", 0.3842, 0.7629, 0.3185], ["Hf", 0.7806, 0.5435, 0.4512], ["O", 0.8534, 0.4039, 0.4349], ["O", 0.8289, 0.2824, 0.6135], ["O", 0.7571, 0.9557, 0.12], ["Si", 0.4207, 0.3644, 0.2213], ["O", 0.161, 0.3472, 0.1799], ["O", 0.9113, 0.8588, 0.6759], ["O", 0.3339, 0.1275, 0.6975], ["O", 0.7212, 0.8489, 0.8094], ["Si", 0.9971, 0.9111, 0.5855]]}, "run_times": ["r²SCAN and HSE06 on the channel's crystal in our DFT code (8 atoms): 41 s on 16 vCPUs (AMD EPYC).", "melt, quench and vibrations of the glass with PET-MAD, 6 runs (116 atoms): 943 to 2,788 s each on 4 vCPUs (AMD EPYC, Intel Xeon).", "r²SCAN relaxation of the glass in our DFT code, 6 runs (116 atoms): 164 to 532 s each on 16 vCPUs (AMD EPYC, Intel Xeon).", "levels of the glass in our DFT code, once with HSE06 and twice with dielectric-dependent PBE0, 6 runs (116 atoms): 365 to 622 s each on 16 vCPUs (AMD EPYC, Intel Xeon).", "melt and quench of the insulator on the channel with PET-MAD, 10 runs (245 atoms): 587 to 1,393 s each on 16 vCPUs (AMD EPYC, Intel Xeon).", "r²SCAN relaxation of the stack in our DFT code, 10 runs (245 atoms): 285 to 604 s each on 16 vCPUs (Intel Xeon)."]}